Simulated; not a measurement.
{"material": "a (101) superlattice of rutile TiO₂ and SnO₂, with 3 and 1 planes of cations in turn, stress-free", "wanted": "its permittivity, soft modes and gap, as a capacitor's dielectric", "series": ["a (hkl) superlattice of rutile TiO₂ and SnO₂, with 3 and 1 planes of cations in turn, stress-free: the layers' plane changes", "a (101) superlattice of rutile TiO₂ and SnO₂, stress-free: the number of planes of each changes", "a (101) superlattice of rutile TiO₂ and another oxide, with 3 and 1 planes of cations in turn, stress-free: that oxide changes"], "method": "Plane-wave PAW DFT in VASP 6.6.1 (a patched build, r10), at 0 K and without spin, in a neutral periodic cell, Ti₁₂Sn₄O₃₂. It has a cutoff of 600 eV, mostly the GW potentials, a correction for Pulay stress, and 32 k-points, moved a quarter of a step off Γ. The learned potential PET-MAD searched for distortions from 34 shaken starts, and PBEsol relaxed its lowest minimum. Each functional relaxed the atoms and the lattice itself, and went on downhill wherever a vibration at Γ was unstable, alone or with a strain, whose stiffness was taken from the learned potential. So only distortions with this cell's period were tried. Force constants are by central differences: along all 141 directions in PBEsol, and along the soft and polar ones (20 in r²SCAN+rVV10 and 19 in the LDA) in the others, with PBEsol's between the rest. Optical permittivities and Born charges are by perturbation theory, which VASP doesn't have for meta-GGAs. So each permittivity that is labelled r²SCAN+rVV10 has that functional's structure and forces, but PBEsol's optical part and Born charges on that structure. For fields of 1 MV/cm, the atoms are relaxed at fixed strain under the field's forces on their zero-field Born charges, with the symmetry that the field leaves. Gaps are on a finer mesh through Γ. A hybrid's is for the r²SCAN+rVV10 structure, as PBEsol's gap there plus the hybrid's change from it on a coarse mesh. The dielectric-dependent hybrid is PBE0 with its share of exact exchange set to 1 over PBEsol's mean optical permittivity there.", "definitions": "Permittivities are relative and at fixed strain, for one domain with classical ions at 0 K, and have no part from moving walls, hopping defects or carriers. a, b and c are the conventional axes of the ideal rutile structure, as this cell deforms them. Where it shears them, values along a, b and c are along the three perpendicular directions that lie nearest to them. A mean is a third of the trace. A numerical range is for every force constant being 0.1 eV/Å² stiffer or softer, and a permittivity is given as over a value where a direction that carries a dipole is too flat to resolve. The permittivity between two fields is the change in electric displacement over the change in field, each applied to the relaxed cell. An axis's soft mode is the lowest transverse vibration that gives at least a tenth of the ions' permittivity along it, or else the one that gives most. Where several give about a tenth, a slight change in the forces can change which that is. A negative frequency is an imaginary one. A polar distortion is one that allows a polarisation which the ions on their ideal sites wouldn't, and may be only a dopant's off-centring. Shifts are from the nearest ideal sites, less the anions' mean shift. Their polarisation has no part from the electrons, and includes that of the atoms that move around a dopant or vacancy, which isn't ferroelectricity. Space groups hold within 0.012 Å, and coordinations are Hoppe's effective ones. A cell's framework is the bonds of the cations on Ti's sites, up to 1.3 times each one's mean length. The cell counts as its phase while it keeps most of the ideal framework's bonds, gains few others, and keeps roughly its shape, so it may be tilted, distorted, or rebuilt around a dopant.", "known_errors": ["Against measurements, where the first method is judged by marks that were set beforehand. In these checks alone, a cell with any polar distortion counts as having a 1/ε of 0, since none of the measured crystals is ferroelectric.", "1/ε of rutile, anatase, SnO₂ and GeO₂ at room temperature, in r²SCAN+rVV10, PBEsol and the LDA: 7 values are off by a mean 27%, 31% and 21%, or with signs −23%, −31% and −19% (mark 20%). That misses.", "1/ε of rutile, titanates and BaZrO₃ under 50 K, in r²SCAN+rVV10, PBEsol and the LDA: 6 values are off by a mean 32%, 49% and 31%, or with signs −27%, −49% and −2.7% (mark 20%). That misses.", "1/ε between undoped oxides or their axes, in r²SCAN+rVV10, PBEsol and the LDA: 20 changes are off by 23%, 24% and 26% of their mean size (mark 50%); the sign is right in 20, 20 and 20 of 20 (mark 80%). That passes. Scored again afterwards, with each polar cell's own permittivity: 20 changes are off by 24%, 26% and 26% of their mean size; the sign is right in 20, 19 and 20 of 20.", "SrTiO₃'s permittivity between ±1 MV/cm at room temperature, from a fit that is probably extrapolated, and which of two directions in rutile a field lowers more, in r²SCAN+rVV10, PBEsol and the LDA: 1 value is off by 39%, 54% and 17%, or with signs 39%, 54% and 17% (mark 30%); the sign is right in 1, 1 and 1 of 1 (mark 100%). That misses.", "Undoped oxides' soft modes at room temperature, in r²SCAN+rVV10, PBEsol and the LDA: 11 values are off by a mean 17%, 27% and 15%, or with signs −14%, −27% and −9% (mark 15%). That misses.", "Undoped oxides' lattice constants at room temperature, in r²SCAN+rVV10, PBEsol and the LDA: 12 values are off by a mean 0.2%, 0.3% and 1.2%, or with signs −0.2%, −0.3% and −1.2% (mark 0.5%). That passes.", "Undoped oxides' optical permittivity, which for the first method is PBEsol's on its structure, in r²SCAN+rVV10, PBEsol and the LDA: 7 values are off by a mean 15%, 16% and 15%, or with signs 15%, 16% and 15% (mark 10%). That misses.", "Undoped oxides' gaps, mostly optical ones, in HSE06, the dielectric-dependent hybrid, r²SCAN+rVV10, PBEsol and the LDA: 18 values are off by a mean 8%, 6%, 29%, 42% and 40%, or with signs −2.6%, 3.0%, −29%, −42% and −40% (mark 10%); 11 changes are off by 38%, 20%, 38%, 48% and 43% of their mean size (mark 50%); the sign is right in 10, 11, 10, 9 and 10 of 11 (mark 80%). That passes.", "No superlattice has a check against measurements.", "Undoped rutile TiO₂ is much too soft here. Its permittivity in r²SCAN+rVV10 is about 270 along a and 440 along c, against a measured 90 and 167 at room temperature, and 115 and 251 at 4 K (Samara and Peercy). So it probably turns polar too readily with strain or dopants. In PBEsol even the stress-free crystal distorts, by its vibration at (½, ½, ¼), which the real one doesn't.", "A ferroelectric cell's permittivity is that of one frozen domain. So a dopant or strain that makes it more polar can lower it here, and yet raise it at room temperature, by bringing the Curie point nearer. No such permittivity has a check against measurements.", "A finer k-mesh moved a soft mode's force constant by up to 0.1 eV/Å² in rutile, anatase and SrTiO₃, which is about 3% of a permittivity of 100, and 30% of one of 1,000. Equivalent axes can differ by as much. Four cases were repeated whole on finer meshes, which moved their gaps by under 1%.", "In the first 63 repeats in Quantum ESPRESSO, with other potentials, PBEsol's 1/ε differed by a median 3%. Soft crystals differed more: KTaO₃'s permittivity was about 330 here and 2,500 there, and BaO's 109 and 75.", "The learned potential slightly favours polar forms. Of the first 135 cells that were searched again from another seed, two ended lower, by 1 and 4 meV per formula unit. "], "doubts": ["Some of these results are doubtful; see the notes after them."], "static_permittivity_normal_to_the_layers": {"PBEsol": 43.8, "LDA": 42.2}, "principal_static_permittivities": {"PBEsol": [43.8, 72.4, 78.6], "LDA": [41.6, 85.9, 146]}, "normal to the layers": {"static_permittivity's_numerical_range": {"PBEsol": [43.2, 44.4], "LDA": [41.5, 43.0]}, "permittivity_between_fields_of_±1_MV_per_cm": {"PBEsol": 43.8, "LDA": 42.1}, "polarisation_gained_in_each_field_uC_per_cm2": {"PBEsol": [3.78, 3.8], "LDA": [3.64, 3.64]}, "energy_stored_in_each_field_J_per_cm3": {"PBEsol": [1.89, 1.9], "LDA": [1.82, 1.82]}}, "its_share_of_the_ions'_permittivity": {"PBEsol": [0.18, 0.32, 0.25], "LDA": [0.46, 0.23, 0.49]}, "the_cell's_lowest_and_highest_optical_vibration_per_cm": {"PBEsol": [78, 782]}, "gap_eV": {"PBEsol": 2.09, "LDA": 1.99, "HSE06": 3.6, "dielectric-dependent hybrid": 3.41}, "dielectric-dependent_hybrid's_share_of_exact_exchange": 0.152, "space_group": {"r²SCAN+rVV10": "Pc, barely polar", "PBEsol": "Pc, with a polar distortion", "LDA": "P2_1/c"}, "a_b_c_A": {"PBEsol": [4.643, 4.648, 3.021], "LDA": [4.591, 4.605, 2.999]}, "angles_deg": {"PBEsol": [90.0, 90.1, 90.0], "LDA": [90.0, 90.0, 90.0]}, "volume_per_formula_unit_A3": {"PBEsol": 32.6, "LDA": 31.71}, "polarisation_of_the_ions'_shifts_by_formal_charges_uC_per_cm2": {"PBEsol": 3.6, "LDA": 0.0}, "changes": {"from": "rutile TiO₂, stress-free", "the gap, in eV": {"PBEsol": 0.22, "LDA": 0.15, "HSE06": 0.2, "dielectric-dependent hybrid": 0.41, "methods_agree_on_the_sign": "yes"}}, "notes_on_the_results": {"doubts": ["In r²SCAN+rVV10 a vibration that carries a dipole is so soft that the static permittivity normal to the layers is uncertain by more than 20%.", "The cell has a polar distortion in r²SCAN+rVV10 and PBEsol but not in the LDA, so their static permittivities lie on opposite sides of a polar instability.", "In PBEsol the cell is polar, so its permittivity may be a frozen ferroelectric's, and far from that at room temperature."]}, "run_times": ["a search with the learned potential PET-MAD, 3 runs (24 to 48 atoms): 56 to 186 s each on 16 vCPUs (AMD EPYC).", "PBEsol relaxation in VASP, 2 runs (48 atoms): 2,854 to 3,699 s each on 32 vCPUs (AMD EPYC).", "PBEsol forces on displaced atoms in VASP, 39 runs (48 atoms): 1,666 to 4,048 s each on 32 vCPUs (AMD EPYC, Intel Xeon).", "a relaxation in VASP, with no result as it passed its time limit: 7,204 s on 32 vCPUs (AMD EPYC).", "r²SCAN+rVV10 relaxation in VASP, 3 runs (48 atoms): 4,751 to 6,420 s each on 32 vCPUs (AMD EPYC).", "PBEsol permittivity and Born charges by perturbation theory in VASP, 2 runs (48 atoms): 17,288 to 21,312 s each on 32 vCPUs (AMD EPYC, Intel Xeon).", "r²SCAN+rVV10 forces on displaced atoms in VASP, 12 runs (48 atoms): 2,652 to 4,939 s each on 32 vCPUs (AMD EPYC, Intel Xeon).", "a relaxation under constant forces in VASP, with no result as it passed its time limit, 3 runs: 7,204 s each on 32 vCPUs (AMD EPYC).", "r²SCAN+rVV10 relaxation under constant forces in VASP, 4 runs (48 atoms): 6,820 to 10,900 s each on 32 vCPUs (AMD EPYC).", "r²SCAN+rVV10 levels on a fine mesh in VASP (48 atoms): 823 s on 32 vCPUs (Intel Xeon).", "PBEsol relaxation under constant forces in VASP, 2 runs (48 atoms): 2,598 to 2,662 s each on 32 vCPUs (AMD EPYC, Intel Xeon).", "PBEsol levels on a fine mesh in VASP, 2 runs (48 atoms): 312 to 744 s each on 32 vCPUs (AMD EPYC, Intel Xeon).", "LDA relaxation in VASP, 2 runs (48 atoms): 4,198 to 5,215 s each on 32 vCPUs (AMD EPYC).", "LDA forces on displaced atoms in VASP, 8 runs (48 atoms): 2,105 to 2,881 s each on 32 vCPUs (AMD EPYC, Intel Xeon).", "LDA permittivity and Born charges by perturbation theory in VASP (48 atoms): 18,378 s on 32 vCPUs (AMD EPYC).", "LDA relaxation under constant forces in VASP (48 atoms): 2,309 s on 32 vCPUs (AMD EPYC).", "LDA levels on a fine mesh in VASP (48 atoms): 426 s on 32 vCPUs (AMD EPYC).", "HSE06 single point in VASP, 3 runs (24 to 48 atoms): 648 to 1,817 s each on 32 vCPUs (AMD EPYC, Intel Xeon).", "dielectric-dependent hybrid single point in VASP (48 atoms): 1,765 s on 32 vCPUs (AMD EPYC).", "PBEsol relaxation in VASP, 6 runs (24 atoms): 154 to 585 s each on 16 vCPUs (AMD EPYC, Intel Xeon).", "PBEsol forces on displaced atoms in VASP, 9 runs (24 atoms): 512 to 931 s each on 16 vCPUs (AMD EPYC, Intel Xeon).", "r²SCAN+rVV10 relaxation in VASP, 3 runs (24 atoms): 811 to 1,492 s each on 16 vCPUs (AMD EPYC).", "PBEsol permittivity and Born charges by perturbation theory in VASP, 2 runs (24 atoms): 1,226 to 1,533 s each on 16 vCPUs (AMD EPYC).", "r²SCAN+rVV10 forces on displaced atoms in VASP, 4 runs (24 atoms): 730 to 854 s each on 16 vCPUs (Intel Xeon).", "LDA relaxation in VASP, 2 runs (24 atoms): 320 to 877 s each on 16 vCPUs (AMD EPYC).", "LDA forces on displaced atoms in VASP, 2 runs (24 atoms): 286 to 532 s each on 16 vCPUs (AMD EPYC, Intel Xeon).", "PBEsol levels on a fine mesh in VASP, 2 runs (24 atoms): 229 to 295 s each on 16 vCPUs (AMD EPYC, Intel Xeon)."]}